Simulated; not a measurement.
{"formula": "CsNaHgSe", "space_group": "P4/nmm", "property": "spin–orbit splittings at the band edges", "method": {"name": "r²SCAN with spin–orbit coupling", "program": "dft", "known_error": "In our tests on 11 semiconductors with no atom heavier than tellurium, r²SCAN's split-off energies were typically 5% under the measured ones (in Carrier and Wei, arXiv:cond-mat/0403409), while its gaps are usually too narrow, and its spin splittings have had only one test against measurement (Sakano et al., arXiv:1205.3005)."}, "notes": ["The bands, and so the gap, were made self-consistent with spin–orbit coupling, with no atom moved.", "The remaining notes are on the crystal's structure and ground state.", "With spin–orbit coupling a gap in r²SCAN+rVV10 is usually too narrow, so it needn't be nearer the real one than the gap without."], "caution": "The crystal's structure or ground state is in some doubt; see the notes after the results.", "structure": {"origin_choice": 2, "cell": {"a": 4.812, "c": 11.62}, "sites": [["Cs", "2c", 0.25, 0.25, 0.2475], ["Na", "2a", 0.75, 0.25, 0], ["Hg", "2b", 0.75, 0.25, 0.5], ["Se", "2c", 0.25, 0.25, 0.8586]], "relaxed_in": "r²SCAN+rVV10", "starting_structure": "a calculated one from the Alexandria database"}, "values": {"r²SCAN_gap_without_the_coupling_eV": 0.12, "r²SCAN_gap_with_the_coupling_eV": 0.0}, "ground_state": {"method": "r²SCAN+rVV10", "program": "dft", "energy_above_hull_meV_per_atom": 99, "magnetic_order": "none"}, "notes_on_the_results": {"notes": ["With the coupling any gap is under 0.05 eV in this functional, so there are no band edges to tell of.", "HSE06 with the coupling keeps a gap, of 0.19 eV.", "The remaining notes are on the crystal's structure and ground state.", "In r²SCAN+rVV10, a gap as narrow as this crystal's is often half the real one, or less.", "Spin–orbit coupling takes the ground state's density of states at the Fermi level from 0.00 to 0.08 per eV per atom."]}, "run_times": {"this_property": ["r²SCAN single point, 2 runs (8 atoms): 5 s (32 k-points) and 10 s (144 k-points) on 4 vCPUs (Intel Xeon).", "r²SCAN single point with band energies, 2 runs (8 atoms, 100 k-points): 10 s (bands at 13 k-points) and 14 s (bands at 69 k-points) on 4 vCPUs (Intel Xeon).", "r²SCAN+SOC single point with band energies (8 atoms, 64 k-points, with a search for the band edges over many further k-points): 13 s on 16 vCPUs (Intel Xeon).", "Together these used 6.1 vCPU-minutes."]}}